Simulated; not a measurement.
{"formula": "NiPtTe2", "space_group": "R3m", "property": "band gap", "method": {"name": "HSE06, without phonons or spin–orbit coupling, but for the values that name the coupling", "program": "dft", "known_error": "In our tests HSE06 closed several narrow gaps, of up to 0.3 eV, and an optical one of 0.75 eV. A zero can also be false where the real crystal has a lower symmetry."}, "notes": ["The calculation keeps the crystal's symmetry, so it could miss a gap that needs orbitals or charges to order, or atoms to pair."], "structure": {"cell": {"a": 3.879, "c": 19.667}, "sites": [["Ni", "3a", 0, 0, 0], ["Pt", "3a", 0, 0, 0.2673], ["Te", "3a", 0, 0, 0.5325], ["Te", "3a", 0, 0, 0.7212]], "relaxed_in": "r²SCAN+rVV10", "starting_structure": "a calculated one from the Alexandria database"}, "values": {"band_gap_eV": 0.0, "band_gap_with_spin_orbit_eV": 0.0}, "ground_state": {"method": "r²SCAN+rVV10", "program": "dft", "energy_above_hull_meV_per_atom": 79, "band_gap_eV": 0.0, "band_gap_with_spin_orbit_eV": 0.0, "magnetic_order": "none"}, "notes_on_the_results": {"notes": ["When HSE06 is made self-consistent with spin–orbit coupling, there is still no gap."]}, "run_times": {"this_property": ["HSE06 single point with band energies (4 atoms, 196 k-points, bands at 7 k-points): 29 s on 16 vCPUs (AMD EPYC).", "HSE06 single point (4 atoms, 196 k-points): 12 s on 16 vCPUs (AMD EPYC).", "r²SCAN+SOC single point with band energies (4 atoms, 432 k-points, with a search for the band edges over many further k-points): 10 s on 16 vCPUs (AMD EPYC).", "HSE06+SOC single point with band energies (4 atoms, 196 k-points, bands at 3 k-points): 3.1 min on 16 vCPUs (AMD EPYC).", "r²SCAN single point, 2 runs (4 atoms): 5 s (108 k-points) and 28 s (2,916 k-points) on 4 vCPUs (AMD EPYC).", "r²SCAN single point with band energies (4 atoms, 500 k-points, bands at 300 k-points): 18 s on 4 vCPUs (AMD EPYC).", "Together these used 67 vCPU-minutes."]}}